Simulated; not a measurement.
{"conductor": "Rh (fcc)", "grain_boundary": "asymmetric 8.9° tilt boundary about [111], (0 1 -1)/(1 5 -6)", "series": ["Asymmetric tilt boundaries about [111] in Rh (fcc)", "The asymmetric 8.9° tilt boundary about [111], (0 1 -1)/(1 5 -6) in cubic conductors"], "method_of_the_energies": "Plane-wave PAW DFT in our DFT code, at 0 K, without vibrations or spin–orbit coupling. The periodic cell has 403 atoms, and two boundaries about 25 Å apart, which an inversion makes alike. r²SCAN relaxed its atoms (to 0.015 eV/Å, on a coarser mesh, and without the program's test for saddles) and its third vector. The energies are single points on a mesh of 18 k-points in the whole zone, in a single layer along the normal, with a Gaussian smearing of 0.15 eV extrapolated to none, and with the search for lower electronic states on. Those in PBEsol and RPBE are on r²SCAN's structures, scaled evenly to each method's own bulk volume. The plane waves fade out smoothly around 450 eV in r²SCAN, 450 eV in PBEsol and 450 eV in RPBE. The boundary's energy is the excess over the perfect crystal, strained as each grain is, on the same k-points in the plane, so that much of their error cancels.", "method_of_the_resistance": "Landauer transmission at zero bias between two semi-infinite perfect crystals, from plane-wave PAW DFT in our DFT code, in r²SCAN, PBEsol and LAK (the meta-GGA of Lebeda, Aschebrock and Kümmel), all on one structure. The junction's potential comes from a slab of 453 atoms, with about 15 Å or more of each crystal, k-points that span 38 Å or more, a Gaussian smearing of 0.1 eV and no search for lower electronic states. Each crystal's potential comes from a bulk run of its own. The plane waves fade out smoothly around 450 eV in r²SCAN, 360 eV in PBEsol and 570 eV in LAK. The conductance per area, G, is averaged over the electrons' energies at 300 K, with the atoms at rest, and is summed over 44 inequivalent k-points in r²SCAN, on a fixed mesh of 14×6. With G₁ and G₂ the perfect crystals' ballistic conductances, the specific resistance is 1/G − (1/G₁ + 1/G₂)/2, a formula that takes the arriving electrons' directions to be randomised. 1 fΩ m² is 10⁻¹⁵ Ω m². The junction is one boundary of the periodic cell, cut midway to the next on each side, and not relaxed again. The program's second, refined self-consistent run was left out.", "structure_found_by": "Learned potentials only proposed the structures. 2 independent searches, and one more from their best, made 1,000 trials on the learned NEP89 and PET-MAD-XS, many with annealing, that varied the grains' slide and the boundary's number of atoms. The learned PET-MAD ranked the best. r²SCAN relaxed 5 candidates, and this is the lowest that ended soundly, as the relaxation's mesh ranked them. No larger repeat was tried, and the search kept the boundary to a layer about 10 Å thick.", "tests": "These tests began from our usual meshes, which have a single layer of k-points along the normal. We tested one randomly drawn high-angle boundary in each of nine conductors, in r²SCAN. Grains about 1.7 times as thick changed the energy by at most 3%. Outside MoSi2, they changed the resistance by 4% in Cu and by under 2% in the rest. In six, 18 Å of each crystal in place of 11, and a finer sum over k-points, each changed the resistance by under 1%. MoSi2's changed by 7% with a longer slab and by 2% with a finer sum. Searches twice as long, from other seeds, changed the energy by at most 1.9% for eight boundaries in elemental metals and eight in compounds, but two of their resistances by 5 and 9%. For one boundary each in CoAl, RhAl, IrAl, NiSi and NiSi2, 22 Å of each crystal in place of 15 changed the resistance by at most 0.4%, though a crystal's potential had strayed by up to 0.5 eV. On 15 ordered grain boundaries in 11 conductors, 25 Å of each crystal in the slab changed the resistance by at most 0.5%. As a second code, SIESTA with TBtrans repeated 21 of our smaller general boundaries and faults in PBEsol, on the same structures and by the same formula. Of those, 9 had guests, and all were drawn at random. Our DFT code's whole resistance differed from SIESTA's by a median 0.9%, and by at most 19%.", "lab_check": "This method missed its lab check. As a share of what measured polycrystals show for each boundary crossed, which is itself uncertain by up to twofold, the median resistance of three to five clean general boundaries was about 110% in Al, 30% in Cu and 30% in Ni. Against less certain measurements it was about 110% in Ag, 50% in Au and 90% in Mo. In Zn the search gave too few boundaries to compare. Earlier studies by this method missed too, as real boundaries in bulk metals resisted more than the calculated ones. These energies haven't been compared with measurements.", "geometry": {"chosen": "As one of a series of tilts about [111], with unlike planes on the two sides.", "lower grain": {"plane": "(0 1 -1)", "along_x": "[-1 -1 -1]"}, "upper grain": {"plane": "(1 5 -6)", "along_x": "[-1 -1 -1]"}, "disorientation_deg": 8.9, "that_smallest_equivalent_rotation's_axis_from_the_boundary's_normal_deg": 90, "largest_strain_of_either_grain_in_the_plane_percent": 0.62, "r²SCAN_lattice_constants_A": [3.801, 3.801, 3.801]}, "doubts": ["Some of these results are doubtful; see the notes after them."], "energy_J_m2": {"r²SCAN": 1.15, "PBEsol": 1.24, "RPBE": 1.03}, "resistance": {"r²SCAN": {"specific_resistance_fOhm_m2": 0.173, "conductance_per_fOhm_m2": 1.655, "perfect_crystal's_ballistic_conductance_per_fOhm_m2": {"lower grain": 2.3, "upper grain": 2.34}, "percent_of_channels_reflected": {"lower grain": 28.2, "upper grain": 29.2}, "percent_that_must_reflect_for_want_of_a_channel_at_the_same_wavevector_of_this_cell": {"lower grain": 2.0, "upper grain": 4.0}, "change_in_the_resistance_on_every_other_k_point_percent": -2.3}, "PBEsol": {"specific_resistance_fOhm_m2": 0.176, "conductance_per_fOhm_m2": 1.639, "perfect_crystal's_ballistic_conductance_per_fOhm_m2": {"lower grain": 2.29, "upper grain": 2.32}, "percent_of_channels_reflected": {"lower grain": 28.3, "upper grain": 29.3}, "percent_that_must_reflect_for_want_of_a_channel_at_the_same_wavevector_of_this_cell": {"lower grain": 2.0, "upper grain": 4.0}, "change_in_the_resistance_on_every_other_k_point_percent": -1.7}, "LAK": {"specific_resistance_fOhm_m2": 0.169, "conductance_per_fOhm_m2": 1.679, "perfect_crystal's_ballistic_conductance_per_fOhm_m2": {"lower grain": 2.33, "upper grain": 2.36}, "percent_of_channels_reflected": {"lower grain": 27.9, "upper grain": 28.7}, "percent_that_must_reflect_for_want_of_a_channel_at_the_same_wavevector_of_this_cell": {"lower grain": 2.0, "upper grain": 3.0}, "change_in_the_resistance_on_every_other_k_point_percent": -2.8}}, "its_range_across_methods_as_percent_of_their_mean": 4.1, "resistivity_that_one_such_boundary_across_a_line_every_10_nm_would_add_uOhm_cm": {"r²SCAN": 1.73, "PBEsol": 1.76, "LAK": 1.69}, "resistance_over_that_of_a_wall_that_scatters_every_electron_at_random": {"r²SCAN": 0.4, "PBEsol": 0.41, "LAK": 0.4}, "copper_by_the_same_methods": {"of": "the same boundary", "specific_resistance_fOhm_m2": {"r²SCAN": 0.0535, "PBEsol": 0.0541, "LAK": 0.0544}, "this_one's_over_that": {"r²SCAN": 3.2, "PBEsol": 3.3, "LAK": 3.1}}, "another_form_of_this_boundary": {"about": "In r²SCAN, the next form, as the relaxation's mesh ranked them.", "energy_J_m2": 1.24, "specific_resistance_fOhm_m2": 0.214}, "the_boundary": {"about": "In r²SCAN, against the perfect crystal with as many atoms. An atom is disturbed if its dozen or so nearest neighbours lie, as a root mean square, over 0.27 Å from their places on either side.", "repeat's_area_A2": 113.0, "excess_volume_A3_per_A2": 0.2, "disturbed_atoms_per_nm2": 15.0, "thickness_of_their_layer_A": 6.5, "change_in_pairs_within_3.24_A_per_nm2": {"Rh–Rh": -8.8}, "shortest_distances_A": {"Rh–Rh": {"here": 2.44, "in_the_bulk": 2.69}}, "roomiest_hole's_distance_to_its_atoms_A": {"here": 2.07, "in_the_bulk": 1.9}}, "structure": {"repeat_in_the_plane_A": [[6.5829, 0.0, 0.0], [2.1943, 17.1727, 0.0]], "lower_crystal": {"fills_the_heights_below_A": -0.67, "vectors_A": [[-2.1943, 1.5612, 0.0], [-2.1943, -3.1223, 0.0], [2.1943, 0.7806, 1.3411]], "atoms_A": [["Rh", 3.291, 9.367, 0.0]]}, "atoms_between_A": [["Rh", 3.269, 14.033, -0.032], ["Rh", 5.464, 12.474, -0.03], ["Rh", 7.665, 10.917, -0.02], ["Rh", 7.665, 15.599, -0.019], ["Rh", 3.286, 9.363, -0.006], ["Rh", 3.291, 0.0, 0.0], ["Rh", 5.491, 7.809, 0.006], ["Rh", 1.112, 1.573, 0.019], ["Rh", 1.112, 6.255, 0.02], ["Rh", 3.313, 4.698, 0.03], ["Rh", 5.508, 3.139, 0.032], ["Rh", 5.467, 14.817, 1.306], ["Rh", 7.657, 13.252, 1.31], ["Rh", 3.285, 16.388, 1.315], ["Rh", 3.271, 11.693, 1.322], ["Rh", 5.494, 0.789, 1.333], ["Rh", 5.473, 10.138, 1.338], ["Rh", 1.095, 8.584, 1.352], ["Rh", 3.301, 7.03, 1.366], ["Rh", 3.314, 2.361, 1.368], ["Rh", 5.504, 5.477, 1.376], ["Rh", 1.122, 3.922, 1.377], ["Rh", 7.666, 15.601, 2.632], ["Rh", 3.269, 14.033, 2.64], ["Rh", 3.295, 0.006, 2.648], ["Rh", 5.461, 12.471, 2.659], ["Rh", 1.117, 1.579, 2.67], ["Rh", 7.66, 10.911, 2.678], ["Rh", 3.281, 9.356, 2.698], ["Rh", 5.488, 7.805, 2.712], ["Rh", 5.513, 3.147, 2.718], ["Rh", 1.111, 6.256, 2.725], ["Rh", 3.316, 4.702, 2.73], ["Rh", 3.285, 16.39, 3.955], ["Rh", 5.466, 14.815, 3.963], ["Rh", 5.498, 0.794, 3.974], ["Rh", 7.656, 13.248, 3.984], ["Rh", 3.266, 11.684, 4.012], ["Rh", 5.467, 10.13, 4.04], ["Rh", 3.322, 2.373, 4.053], ["Rh", 1.09, 8.58, 4.059], ["Rh", 1.128, 3.934, 4.077], ["Rh", 3.298, 7.031, 4.079], ["Rh", 5.506, 5.484, 4.087], ["Rh", 7.661, 15.596, 5.271], ["Rh", 3.295, 0.008, 5.279], ["Rh", 3.266, 14.027, 5.3], ["Rh", 1.119, 1.584, 5.308], ["Rh", 5.458, 12.463, 5.339], ["Rh", 7.655, 10.9, 5.376], ["Rh", 3.277, 9.349, 5.409], ["Rh", 5.522, 3.166, 5.419], ["Rh", 5.485, 7.806, 5.43], ["Rh", 1.113, 6.264, 5.445], ["Rh", 3.321, 4.718, 5.448], ["Rh", 3.278, 16.385, 6.573], ["Rh", 5.493, 0.796, 6.586], ["Rh", 5.458, 14.808, 6.604], ["Rh", 7.653, 13.241, 6.65], ["Rh", 3.263, 11.671, 6.699], ["Rh", 3.335, 2.4, 6.745], ["Rh", 5.463, 10.122, 6.748], ["Rh", 7.67, 8.577, 6.786], ["Rh", 1.139, 3.956, 6.79], ["Rh", 3.3, 7.038, 6.811], ["Rh", 5.514, 5.499, 6.813], ["Rh", 3.287, 0.008, 7.878], ["Rh", 7.656, 15.594, 7.891], ["Rh", 1.121, 1.586, 7.906], ["Rh", 3.263, 14.018, 7.947], ["Rh", 5.456, 12.46, 8.016], ["Rh", 7.654, 10.899, 8.076], ["Rh", 3.274, 9.346, 8.141], ["Rh", 5.544, 3.206, 8.156], ["Rh", 5.482, 7.811, 8.181], ["Rh", 1.116, 6.279, 8.19], ["Rh", 3.328, 4.734, 8.19], ["Rh", 5.46, 0.782, 9.152], ["Rh", 3.272, 16.385, 9.166], ["Rh", 5.459, 14.814, 9.23], ["Rh", 7.652, 13.251, 9.308], ["Rh", 3.266, 11.686, 9.389], ["Rh", 5.468, 10.134, 9.471], ["Rh", 3.358, 2.445, 9.515], ["Rh", 7.669, 8.583, 9.549], ["Rh", 5.51, 5.523, 9.571], ["Rh", 1.159, 4.001, 9.581], ["Rh", 3.295, 7.044, 9.596], ["Rh", 1.048, 1.555, 10.414], ["Rh", 3.258, 0.007, 10.438], ["Rh", 7.654, 15.624, 10.498], ["Rh", 3.265, 14.057, 10.585], ["Rh", 5.461, 12.506, 10.686], ["Rh", 7.66, 10.949, 10.78], ["Rh", 3.279, 9.386, 10.885], ["Rh", 5.477, 7.822, 10.98], ["Rh", 5.599, 3.308, 10.985], ["Rh", 3.331, 4.739, 10.999], ["Rh", 1.105, 6.29, 11.013], ["Rh", 5.435, 0.837, 11.673], ["Rh", 3.258, 16.448, 11.75], ["Rh", 5.453, 14.905, 11.851], ["Rh", 7.655, 13.35, 11.958], ["Rh", 3.272, 11.79, 12.07], ["Rh", 5.472, 10.24, 12.186], ["Rh", 7.669, 8.677, 12.306], ["Rh", 3.293, 7.101, 12.426], ["Rh", 5.512, 5.532, 12.539], ["Rh", 1.221, 4.208, 12.634], ["Rh", 3.663, 2.765, 12.751], ["Rh", 1.173, 1.718, 12.843], ["Rh", 3.244, 0.174, 12.965], ["Rh", 7.641, 15.773, 13.094], ["Rh", 3.267, 14.21, 13.219], ["Rh", 5.464, 12.672, 13.345], ["Rh", 7.66, 11.132, 13.474], ["Rh", 3.28, 9.575, 13.606], ["Rh", 5.478, 8.018, 13.745], ["Rh", 1.104, 6.498, 13.944], ["Rh", 5.433, 1.045, 14.135], ["Rh", 3.326, 4.971, 14.205], ["Rh", 3.256, 16.666, 14.311], ["Rh", 5.606, 3.583, 14.421], ["Rh", 5.45, 15.131, 14.458], ["Rh", 7.651, 13.585, 14.603], ["Rh", 3.267, 12.04, 14.748], ["Rh", 5.469, 10.508, 14.897], ["Rh", 7.669, 8.975, 15.05], ["Rh", 3.295, 7.457, 15.237], ["Rh", 1.049, 1.954, 15.269], ["Rh", 3.256, 0.432, 15.487], ["Rh", 5.509, 5.968, 15.505], ["Rh", 7.65, 16.067, 15.679], ["Rh", 1.159, 4.481, 15.738], ["Rh", 3.258, 14.515, 15.847], ["Rh", 5.454, 12.985, 16.003], ["Rh", 3.356, 2.964, 16.054], ["Rh", 7.655, 11.457, 16.171], ["Rh", 3.275, 9.93, 16.339], ["Rh", 5.484, 8.425, 16.531], ["Rh", 5.46, 1.396, 16.641], ["Rh", 1.118, 6.927, 16.762], ["Rh", 3.269, 17.031, 16.876], ["Rh", 3.331, 5.417, 17.001], ["Rh", 5.454, 15.484, 17.065], ["Rh", 7.646, 13.947, 17.246], ["Rh", 5.547, 3.924, 17.273], ["Rh", 3.261, 12.411, 17.428], ["Rh", 5.465, 10.896, 17.611], ["Rh", 1.123, 2.382, 17.755], ["Rh", 7.673, 9.385, 17.806], ["Rh", 3.304, 7.878, 18.018], ["Rh", 3.288, 0.845, 18.025], ["Rh", 5.518, 6.376, 18.252], ["Rh", 7.655, 16.463, 18.268], ["Rh", 3.26, 14.918, 18.469], ["Rh", 1.144, 4.872, 18.516], ["Rh", 5.453, 13.39, 18.66], ["Rh", 3.339, 3.357, 18.8], ["Rh", 7.654, 11.861, 18.862], ["Rh", 3.279, 10.345, 19.061], ["Rh", 5.499, 1.817, 19.187], ["Rh", 5.49, 8.838, 19.275], ["Rh", 1.087, 0.272, 19.448], ["Rh", 1.118, 7.332, 19.498], ["Rh", 5.46, 15.902, 19.671], ["Rh", 3.328, 5.823, 19.733], ["Rh", 7.653, 14.367, 19.885], ["Rh", 5.529, 4.312, 19.999], ["Rh", 3.265, 12.831, 20.097], ["Rh", 5.469, 11.315, 20.305], ["Rh", 1.127, 2.784, 20.341], ["Rh", 7.677, 9.802, 20.521], ["Rh", 3.302, 1.25, 20.608], ["Rh", 3.305, 8.289, 20.737], ["Rh", 7.666, 16.879, 20.869], ["Rh", 5.514, 6.779, 20.968], ["Rh", 3.27, 15.344, 21.093], ["Rh", 1.136, 5.268, 21.216], ["Rh", 5.461, 13.814, 21.313], ["Rh", 3.331, 3.749, 21.476], ["Rh", 7.66, 12.287, 21.537], ["Rh", 3.283, 10.768, 21.756], ["Rh", 5.509, 2.221, 21.787], ["Rh", 5.492, 9.255, 21.977], ["Rh", 1.1, 0.684, 22.048], ["Rh", 1.119, 7.743, 22.202], ["Rh", 5.473, 16.32, 22.29], ["Rh", 3.325, 6.227, 22.436], ["Rh", 7.66, 14.788, 22.527], ["Rh", 5.525, 4.712, 22.685], ["Rh", 3.271, 13.26, 22.757], ["Rh", 1.13, 3.189, 22.965], ["Rh", 5.474, 11.742, 22.984], ["Rh", 7.68, 10.224, 23.211], ["Rh", 3.309, 1.658, 23.22], ["Rh", 3.307, 8.708, 23.431], ["Rh", 5.482, 0.119, 23.485], ["Rh", 5.514, 7.193, 23.663], ["Rh", 3.276, 15.759, 23.727], ["Rh", 1.135, 5.678, 23.9], ["Rh", 5.466, 14.234, 23.971], ["Rh", 3.33, 4.156, 24.144], ["Rh", 7.666, 12.713, 24.209], ["Rh", 5.513, 2.627, 24.41], ["Rh", 3.287, 11.193, 24.438], ["Rh", 1.107, 1.092, 24.664], ["Rh", 5.496, 9.678, 24.664]], "upper_crystal": {"fills_the_heights_above_A": 24.785, "vectors_A": [[-6.5829, 0.0, 0.0], [2.1943, -8.5864, 0.0], [2.1945, -1.5234, 0.2419]], "atoms_A": [["Rh", 1.107, 1.092, 24.664]]}}, "notes_on_the_results": {"doubts": ["Fewer than two of the independent searches ended on a form that r²SCAN puts within 0.03 J/m² of this one, so a lower one may well exist.", "A candidate that r²SCAN put 0.90 J/m² (77%) lower was set aside, since even a grain's middle had left the crystal's sites. That gain may come only from the cell's two boundaries meeting, but between thicker grains this one may spread further."]}, "run_times": ["r²SCAN relaxation of the bulk, in our DFT code (1 atoms): 8 s on 16 vCPUs (AMD EPYC).", "r²SCAN relaxation of the two strained crystals, in our DFT code (1 atoms): 21 s on one H200.", "search for the boundary's low forms, on the learned potentials NEP89, PET-MAD-XS and PET-MAD, 3 runs: 4,347 to 4,712 s each on 32 vCPUs (AMD EPYC).", "r²SCAN relaxation of a form of the boundary, in our DFT code, 5 runs (397 to 409 atoms): 32 to 60 s each on one H200.", "r²SCAN single points of the grains' perfect crystals, in our DFT code, 2 runs (1 atoms): 9 to 15 s each on one H200.", "r²SCAN single point of the bicrystal, in our DFT code, 2 runs (403 to 409 atoms): 188 to 192 s each on one H200.", "PBEsol relaxation of the bulk, in our DFT code (1 atoms): 6 s on 16 vCPUs (AMD EPYC).", "PBEsol single point of the bicrystal, in our DFT code (403 atoms): 77 s on one H200.", "PBEsol single points of the grains' perfect crystals, in our DFT code (1 atoms): 13 s on one H200.", "RPBE relaxation of the bulk, in our DFT code (1 atoms): 6 s on 16 vCPUs (AMD EPYC).", "RPBE single point of the bicrystal, in our DFT code (403 atoms): 94 s on one H200.", "RPBE single points of the grains' perfect crystals, in our DFT code (1 atoms): 15 s on one H200.", "r²SCAN transmission in our DFT code, 2 runs (453 to 455 atoms): 380 to 401 s each on one H200.", "PBEsol transmission in our DFT code (453 atoms): 342 s on one H200.", "LAK transmission in our DFT code (453 atoms): 541 s on one H200."]}